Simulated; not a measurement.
{"formula": "Na2AcNpO6", "space_group": "P2_1/c", "property": "electric field gradients and quadrupole couplings", "method": {"name": "r²SCAN", "program": "dft", "known_error": "In our tests on 74 crystals, 83 quadrupole couplings of various elements lay typically 10% from the measured ones, and within 25% four times in five, though small ones can be far off."}, "notes": ["The gradients are for atoms at rest. Vzz is the tensor's principal value of largest size. A coupling is the size of eQVzz/h, for the isotope's tabulated quadrupole moment Q (Stone, IAEA, INDC(NDS)-0833, 2021). A site's number counts its element's sites in the structure's order. The gradients are calculated with harder PAW data than usual, which can change the gradients at elements other than Np by about a tenth.", "Spin–orbit coupling is left out, which can move the gradients at and beside Np. In our tests it moved some heavy elements' by next to nothing, and Bi's in Bi₂Se₃ by over half.", "The remaining notes are on the crystal's structure and ground state.", "Where empty 5f levels set the gap, that in r²SCAN can be far narrower than a hybrid functional's, and we haven't tested it against measurement.", "With spin–orbit coupling a gap in r²SCAN is usually too narrow, so it needn't be nearer the real one than the gap without."], "structure": {"cell": {"a": 5.83, "b": 6.105, "c": 10.24, "beta": 124.34}, "sites": [["Na", "4e", 0.2332, 0.0379, 0.7338], ["Ac", "2a", 0, 0, 0], ["Np", "2d", 0.5, 0, 0.5], ["O", "4e", 0.1635, 0.1573, 0.4571], ["O", "4e", 0.2684, 0.7235, 0.419], ["O", "4e", 0.3939, 0.079, 0.2796]], "relaxed_in": "r²SCAN", "starting_structure": "a calculated one from the Alexandria database"}, "values": {"sites": {"Na": {"Vzz_1e21_V_per_m2": -0.88, "asymmetry": 0.31, "isotope": "23Na", "quadrupole_coupling_size_MHz": 2.22, "highest_NQR_line_MHz": 1.13}, "Ac": {"Vzz_1e21_V_per_m2": -29.1, "asymmetry": 0.7}, "Np": {"Vzz_1e21_V_per_m2": 12.2, "asymmetry": 0.63, "Vzz_axis": "at 42° to its shortest bond (to O)"}, "O1": {"Vzz_1e21_V_per_m2": 3.12, "asymmetry": 0.26, "isotope": "17O", "quadrupole_coupling_size_MHz": 1.93, "highest_NQR_line_MHz": 0.571}, "O2": {"Vzz_1e21_V_per_m2": 3.02, "asymmetry": 0.23, "isotope": "17O", "quadrupole_coupling_size_MHz": 1.87, "highest_NQR_line_MHz": 0.556}, "O3": {"Vzz_1e21_V_per_m2": 2.97, "asymmetry": 0.16, "isotope": "17O", "quadrupole_coupling_size_MHz": 1.84, "highest_NQR_line_MHz": 0.549}}}, "ground_state": {"method": "r²SCAN", "program": "dft", "energy_above_hull_meV_per_atom": 47, "magnetic_order": "none"}, "run_times": {"this_property": ["r²SCAN single point with electric field gradients (20 atoms, 140 k-points, 800 eV cutoff): 43 s on 16 vCPUs (Intel Xeon)."]}}